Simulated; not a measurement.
{"property": "core-level binding energies and their shifts (XPS)", "surface": "bare Ir(111)", "species": "GeCl4 (germanium tetrachloride), adsorbed whole. Its Ge is bonded to 1 Ir of the surface; 3 of its Cl are each bonded to 1 Ir of the surface.", "structure_from": "r²SCAN+rVV10 in our DFT code relaxed it, after a search with a learned potential. It's the lowest structure found in which the adsorbate stays whole, but the search also met a lower product of a reaction. In that functional it lies at -2.35 eV from the clean slab and the free adsorbate.", "series": ["Core levels after adsorption of the compounds MCl4 on bare Ir(111), changing the central atom M", "Core levels after adsorption of GeCl4 on the close-packed faces of bare metals, changing the metal"], "slab": "The slab was cut from the bulk crystal, with 4 atomic layers. The lowest 2 are held at the bulk's places. Here its cell has 64 Ir, Ge and 4 Cl in all, on 1.02 nm², which makes 0.98 of the added species per nm².", "definition": "A binding energy is the energy that takes one electron out of that atom's core shell, with the other electrons relaxed and the nuclei held, as in the main line of an X-ray photoelectron spectrum (XPS). It counts from the Fermi level. For a shift from a gas, the clean face's work function is added. A shift is this line less the other, so that a positive one is a higher binding energy. Its initial-state part is the change in the depth of the shell's Kohn–Sham level without a hole, and its final-state part is the rest, which is negative where the hole is better screened. Satellites, multiplets and vibrations are left out.", "method": "Plane-wave PAW DFT in VASP 6.6.1, in r²SCAN, RPBE and PBEsol, all on that one structure, with a cutoff of 450 eV, real-space projectors, Gaussian smearing of 0.15 eV, a shifted 3×3 mesh, and the Coulomb kernel cut off across the vacuum. The PAW files are Ir, Ge_d and Cl_GW. Each energy is the difference of two self-consistent total energies, with and without the hole (ΔSCF). The hole is spherical and has no spin, and the rest of the core is frozen. The runs have no spin. The electron goes to the Fermi level. Our own classical correction, for a charge and its mirror image with the calculated dipole, takes out the repulsion of the hole's periodic images. Ge's 3d shell is in the valence, so a hole in its 3p shell stands in for one in 3d. Charges are Bader's, from critic2, and count the hole's own. They're only a rough guide to a shift, since a hole makes its atom's basin swell, and the border between two atoms of one element moves easily. So a species' gain of Bader electrons overstates what the hole draws from the slab, most of all where its atom is bonded to the surface. A bond here is a distance within about 0.4 Å of the sum of two covalent radii.", "scale": "The calculation gives only differences, so each functional is made to match one measured line of each element, which no shift depends on: Ge 3d5/2 at 36.85 eV in GeH4 gas (our estimate from the unresolved doublet's 36.9 eV in Perry and Jolly, 1973, on a later calibration); Cl 2p3/2 at 207.39 eV in HCl gas (as given by Beach, 1985); Ir 4f7/2 at 60.8 eV from the Fermi level in iridium (as given by the X-Ray Data Booklet).", "known_errors": "Our lab check was on faces of metals, clean and with atoms or small molecules. r²SCAN missed 19 measured shifts of the substrate's own top atoms by 0.07 eV on average, or 20% of their mean size (RPBE by 0.06 eV and PBEsol by 0.06 eV), and by 0.1 at most, and had the right sign in 15 of the 15 of 0.2 eV or more. It missed 34 binding energies by 0.20 eV on average, or 0.05% (RPBE by 0.26 eV and PBEsol by 0.27 eV), and by 0.7 at most. In a change of those from one species or surface to another it missed by 0.29 eV, or 23% of the changes' mean size. That met our own marks. It had no case like this one, with such a species on this sort of substrate, so these values' errors may be larger. On the molecules by which we chose the PAW files, r²SCAN's shifts differed on average from those of all-electron PySCF, whose whole core relaxes, by 0.04 eV for Ge (1%; 5 molecules; 0.10 eV in the final-state part alone) and 0.09 eV for Cl (3%; 7 molecules; 0.03 eV in the final-state part alone). No all-electron calculation has tested the frozen core of Ir. In tests on Al, Cu or Ru, a line moved by 0.02 eV on average and 0.07 at most with the holes twice as far apart, at the same coverage (6 holes, in PBEsol); by 0.01 eV on average and 0.02 at most with a finer k-mesh (6 holes, in PBEsol); by 0.04 eV on average and 0.14 at most with a cutoff of 600 eV and exact projectors (6 holes, in r²SCAN). At the top of a tall species the holes' distance moved one by 0.11 eV. No thicker slab of a metal was tested. No shift of a surface species from a free molecule was checked against measurements, and such a one also has the error of the face's vacuum level. The lines are for this coverage, and include the field of the species in the other cells. In three PBEsol tests outside metals, a quarter of the coverage moved a line by 0.14 to 0.37 eV, or 14 to 27% of the species' change to the vacuum level. A line also depends on its structure: bonds 0.02 Å shorter moved one molecule's Hf 4f by 0.22 eV.", "doubts_on_the_structure": ["It counts as whole, but has 3 Ge–Cl bonds stretched by over 18%, and so has gone part of the way to a reaction."], "substrate": {"about": "Its own lines are of a hole in a supercell of 64 atoms of the bulk crystal, at the slab's calculated lattice. The scales' crystals have lattices of their own, so even a pure metal's line can differ a little from the one that sets its scale.", "binding_energy_eV": {"Ir 4f7/2": {"r²SCAN": 60.81, "RPBE": 60.81, "PBEsol": 60.81}}, "clean_face's_work_function_eV": {"r²SCAN": 5.56, "RPBE": 5.35, "PBEsol": 5.64}, "work_function_with_the_species_in_r²SCAN_eV": 5.72}, "lines": [{"line": "Ge 3d5/2", "atom": "Ge1", "which_is": "Ge in GeCl4, bonded to 4 Cl, and to Ir of the surface", "atoms_like_it_with_itself": 1, "bond_lengths_ang": {"Cl": [2.15, 2.53, 2.55, 2.56], "surface Ir": [2.4]}, "height_over_the_clean_face's_outermost_heavy_atom_ang": 2.4, "binding_energy_eV": {"r²SCAN": 30.22, "RPBE": 30.23, "PBEsol": 30.16}, "shifts": [{"from": "free GeCl4's Ge bonded to 4 Cl", "eV": {"r²SCAN": -3.64, "RPBE": -3.64, "PBEsol": -3.45}, "initial-state_part_in_r²SCAN_eV": -0.7, "final-state_part_in_r²SCAN_eV": -2.94}], "in_r²SCAN": {"bader_charge_without_and_with_the_hole_e": [1.3, 1.22], "species'_gain_of_bader_electrons_with_the_hole": 0.89, "correction_for_the_hole's_images_already_included_eV": 0.0}}, {"line": "Cl 2p3/2", "atom": "Cl2", "which_is": "Cl in GeCl4, bonded to Ge, and to Ir of the surface", "atoms_like_it_with_itself": 3, "bond_lengths_ang": {"Ge": [2.55], "surface Ir": [2.39]}, "height_over_the_clean_face's_outermost_heavy_atom_ang": 2.5, "binding_energy_eV": {"r²SCAN": 197.83, "RPBE": 197.91, "PBEsol": 197.93}, "shifts": [{"from": "free GeCl4's Cl bonded to Ge", "eV": {"r²SCAN": -3.12, "RPBE": -3.15, "PBEsol": -2.93}, "initial-state_part_in_r²SCAN_eV": -0.05, "final-state_part_in_r²SCAN_eV": -3.07}], "in_r²SCAN": {"bader_charge_without_and_with_the_hole_e": [-0.45, 0.01], "species'_gain_of_bader_electrons_with_the_hole": 0.66, "range_of_the_like_atoms'_initial-state_shifts_from_this_one_eV": [-0.02, 0.03], "correction_for_the_hole's_images_already_included_eV": -0.01}}, {"line": "Cl 2p3/2", "atom": "Cl3", "which_is": "Cl in GeCl4, bonded to Ge", "atoms_like_it_with_itself": 1, "bond_lengths_ang": {"Ge": [2.15]}, "height_over_the_clean_face's_outermost_heavy_atom_ang": 4.6, "doubt": "The hole draws much of an electron from the slab, although it lies over 4 Å above the surface. That state may be weak in a spectrum, whose main line would then lie higher.", "binding_energy_eV": {"r²SCAN": 198.14, "RPBE": 198.15, "PBEsol": 198.14}, "shifts": [{"from": "free GeCl4's Cl bonded to Ge", "eV": {"r²SCAN": -2.82, "RPBE": -2.9, "PBEsol": -2.72}, "initial-state_part_in_r²SCAN_eV": -0.27, "final-state_part_in_r²SCAN_eV": -2.55}], "in_r²SCAN": {"bader_charge_without_and_with_the_hole_e": [-0.47, 0.05], "species'_gain_of_bader_electrons_with_the_hole": 0.76, "correction_for_the_hole's_images_already_included_eV": -0.09}}, {"line": "Ir 4f7/2", "atom": "Ir4", "which_is": "surface Ir bonded to 9 Ir, and to Ge of the species", "atoms_like_it_with_itself": 1, "bond_lengths_ang": {"Ir": "2.70 to 2.76", "species Ge": [2.4]}, "height_over_the_clean_face's_outermost_heavy_atom_ang": 0.0, "binding_energy_eV": {"r²SCAN": 60.54, "RPBE": 60.52, "PBEsol": 60.53}, "shifts": [{"from": "the substrate's own line", "eV": {"r²SCAN": -0.27, "RPBE": -0.28, "PBEsol": -0.28}, "initial-state_part_in_r²SCAN_eV": -0.42, "final-state_part_in_r²SCAN_eV": 0.15}], "in_r²SCAN": {"bader_charge_without_and_with_the_hole_e": [-0.18, -0.33], "correction_for_the_hole's_images_already_included_eV": 0.0}}, {"line": "Ir 4f7/2", "atom": "Ir5", "which_is": "surface Ir bonded to 9 Ir, and to Cl of the species", "atoms_like_it_with_itself": 3, "bond_lengths_ang": {"Ir": "2.71 to 2.75", "species Cl": [2.39]}, "height_over_the_clean_face's_outermost_heavy_atom_ang": 0.1, "binding_energy_eV": {"r²SCAN": 60.63, "RPBE": 60.63, "PBEsol": 60.64}, "shifts": [{"from": "the substrate's own line", "eV": {"r²SCAN": -0.18, "RPBE": -0.18, "PBEsol": -0.17}, "initial-state_part_in_r²SCAN_eV": -0.25, "final-state_part_in_r²SCAN_eV": 0.07}], "in_r²SCAN": {"bader_charge_without_and_with_the_hole_e": [0.1, -0.06], "correction_for_the_hole's_images_already_included_eV": 0.0}}], "agreement_of_the_functionals": {"shifts_whose_sign_they_agree_on": 5, "shifts_whose_sign_they_disagree_on": 0, "their_mean_span": "0.12 eV, or 6% of the shifts' mean size"}, "clean_face's_top_atoms'_binding_energies_in_r²SCAN_eV": ["Ir bonded to 9 Ir, 0.0 Å deep: 60.34", "Ir bonded to 12 Ir, 2.2 Å deep: 60.96"], "structure": {"about": "In Å, with z along the outward normal. The atoms with lines are numbered, and the rest of the species and the slab's nearest atoms follow.", "cell_ang": [[10.844, 0.0, 0.0], [-5.422, 9.391, 0.0], [0.0, 0.0, 22.0]], "atoms": ["Ge1 0.00 0.00 0.00", "Cl2 1.26 2.21 0.02", "Cl3 0.02 0.00 2.15", "Ir4 0.02 0.00 -2.40", "Ir5 1.38 2.35 -2.37", "Cl 1.27 -2.22 0.02", "Cl -2.53 0.01 0.02", "Ir 1.38 -2.36 -2.36", "Ir -2.71 -0.01 -2.37", "Ir -1.34 0.78 -4.60", "Ir 0.01 -1.57 -4.60", "Ir 1.37 0.77 -4.60", "Ir 0.03 3.11 -4.60", "Ir 2.72 3.11 -4.60", "Ir 2.73 4.70 -2.45", "Ir 2.77 0.00 -2.46", "Ir 0.01 4.71 -2.44", "Ir 4.10 2.34 -2.45", "Ir -1.37 2.37 -2.46", "Ir -1.36 -2.39 -2.46"]}, "run_times": ["the ground state of a slab in VASP, in PBEsol and then RPBE and then r²SCAN (69 atoms): 1,439 s on 16 vCPUs (AMD EPYC).", "a core hole of a slab in VASP, in PBEsol and then RPBE and then r²SCAN, 5 runs (69 atoms): 1,560 to 6,038 s each on 16 vCPUs (AMD EPYC, Intel Xeon)."]}